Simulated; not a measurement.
{"formula": "In2SnSe5", "space_group": "P1", "property": "refractive index and optical absorption", "method": {"name": "r²SCAN+rVV10 by independent particles, moved to HSE06's gap, without excitons, local fields, phonons or spin–orbit coupling", "program": "dft", "known_error": "In our tests on 54 crystals with direct gaps over 1.2 eV, it missed the refractive index measured below the gap by 3% on average, while Abbe numbers were about a quarter too high, and absorption near the edge was often only half the measured."}, "notes": ["The onsets share the error of HSE06's gap. In our tests on 150 semiconductors to which it gave 1 to 4 eV, HSE06 missed the measured gap by 0.3 eV on average, and was up to about 1 eV too narrow in ionic ones.", "The remaining notes are on the crystal's structure and ground state.", "The gap in r²SCAN+rVV10 is typically 20 to 30% too narrow, by our tests."], "caution": "Some of these results are doubtful; see the notes after them.", "structure": {"cell": {"a": 6.569, "b": 6.496, "c": 6.997, "alpha": 70.4, "beta": 70.43, "gamma": 69.76}, "sites": [["In", "1a", 0, 0, 0], ["In", "1a", 0.4419, 0.3858, 0.8248], ["Sn", "1a", 1.0078, 0.5874, 0.5747], ["Se", "1a", 0.0105, 0.6144, 0.9385], ["Se", "1a", 0.2162, 0.8541, 0.2907], ["Se", "1a", 0.2765, 0.1749, 0.6564], ["Se", "1a", 0.6005, 0.213, 0.1382], ["Se", "1a", 0.6604, 0.6114, 0.4888]], "relaxed_in": "r²SCAN+rVV10", "starting_structure": "a calculated one from the Alexandria database"}, "values": {"refractive_index_at_long_wavelengths": 2.6, "electronic_permittivity": 6.76, "refractive_index_at_589_nm": 2.98, "refractive_index_at_589_nm_by_polarisation": {"at 22° from b": 2.76, "at 41° from c": 3.02, "at 16° from a": 3.16}, "birefringence_at_long_wavelengths": 0.313, "birefringence_at_589_nm": 0.398, "abbe_number": null, "onset_of_direct_absorption_at_1_per_μm_eV": 1.84, "onset_above_band_gap_eV": 0.1, "onset_of_direct_absorption_at_10_per_μm_eV": 2.59, "direct_absorption_at_589_nm_per_μm": 2.8, "efficiency_of_an_ideal_solar_cell_0.5_μm_thick_by_direct_absorption_percent": 24.4}, "ground_state": {"method": "r²SCAN+rVV10", "program": "dft", "energy_above_hull_meV_per_atom": 112, "magnetic_order": "none"}, "notes_on_the_results": {"notes": ["Every transition is moved up by 0.49 eV, which makes the least direct gap 1.74 eV, as in HSE06. That is also its band gap.", "The transition across r²SCAN+rVV10's least direct gap, at Γ, is allowed: its Kane energy 2|p|²/m is 1.97 eV, as a mean over polarisations.", "Some polarisation reaches 1 per μm at 1.75 eV, and at 2.28 eV all of them do, a spread of 0.53 eV. The first polarisation lies at 33° from b and the last at 48° from a, 88° apart.", "Up to 9 eV, the mean ε₂, smoothed by 0.1 eV, has peaks of 7.1 at 3.9 eV and 8.8 at 5.5 eV.", "Light of 589 nm lies above the direct gap, so the index there is the real part of a complex one, which we haven't tested and which can change fast with the wavelength. The mean index rises by 0.2572 from 656 to 486 nm, for an Abbe number of 7.7, which doesn't count, since the crystal absorbs at or near those wavelengths.", "Sunlight (AM1.5G) offers 21.5 mA/cm² above the band gap of 1.74 eV, of which a film 500 nm thick on a mirror, with no reflection at its front, absorbs 18.5. With only the radiative loss of a perfect absorber with that gap, a film's efficiency would be 24.4%.", "Spin–orbit coupling, which is left out, narrows the least direct gap by 0.07 eV, and may move the onsets by as much."]}, "run_times": {"this_property": ["HSE06 single point with band energies (8 atoms, 64 k-points, bands at 1 k-point): 22 s on 16 vCPUs (AMD EPYC).", "r²SCAN+rVV10 single point with independent-particle optics (8 atoms, 80 k-points, 105 bands, k·p interpolation between the k-points): 91 s on 4 vCPUs (AMD EPYC).", "r²SCAN+rVV10 single point with independent-particle optics (8 atoms, 80 k-points, 1 k-point for the optics, 14 empty bands): 60 s on 4 vCPUs (AMD EPYC).", "Together these used 16 vCPU-minutes."]}}